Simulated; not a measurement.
{"formula": "Cu2O", "space_group": "I4_1/amd", "property": "effective masses", "method": {"name": "r²SCAN without spin–orbit coupling or phonons, as the bare bands' conductivity masses, averaged over each edge's carriers at 300 K", "program": "The DFT code and BoltzTraP2 26.3.1"}, "notes": ["A carrier's mass is the harmonic mean over directions.", "The distance to the next band is the least at one k-point, among the states within 0.1 eV of the edge.", "Coordinates of k are in the reciprocal axes of the conventional cell.", "The remaining notes are on the crystal's structure and ground state.", "r²SCAN binds monovalent Cu in oxides too weakly against divalent Cu and the metal, by about 0.1 eV for each Cu atom in our test against measurement. So it makes Cu₂O unstable against CuO and Cu, though the real one is stable.", "r²SCAN puts Cu's and Ag's filled d levels too high, so such a compound's gap is typically 0.8 to 1.5 eV too narrow, and can close."], "caution": "Some of these results are doubtful; see the notes after them.", "values": {"electron_mass_mₑ": 0.74, "electron_masses_by_direction_mₑ": {"in the ab plane": 0.55, "along c": 2.5}, "electron_density_of_states_mass_mₑ": 0.91, "effective_density_of_conduction_states_at_300_K_per_cm3": 2.2e+19, "conduction_bottom_at": "Γ", "distance_to_the_next_conduction_band_eV": 1.84, "hole_mass_mₑ": 2.7, "hole_masses_by_direction_mₑ": {"in the ab plane": 2.6, "along c": 3.0}, "hole_density_of_states_mass_mₑ": 16, "effective_density_of_valence_states_at_300_K_per_cm3": 1.6e+21, "valence_top_at": "near k = (0.42, 0.28, 0.61)", "distance_to_the_next_valence_band_eV": 0.0}, "measured": ["Measured on Cu2O (cuprite, Pn-3m): electron mass 0.99 m_e (polaron mass, before polaron correction).", "Measured on Cu2O (phase not stated): electron mass 0.99 m_e (Γ6+ conduction band).", "Measured on Cu2O (cuprite, Pn-3m): electron mass 0.99 m_e (polaron mass, uncorrected).", "Measured on Cu2O (Pn-3m): electron mass 0.99 m_e.", "Measured on Cu2O (Pn-3m): electron mass 1 m_e.", "Measured on Cu2O (Pn-3m): electron mass 0.96 m_e.", "Measured on Cu2O (cuprite, Pn-3m): electron mass 1 m_e (single crystal, 1.2 K, magneto-absorption up to 32 T with exciton level fit).", "Measured on Cu2O (phase not stated): hole mass 0.69 m_e (polaron mass, heavier of two hole masses, at 5 K or lower, cyclotron resonance).", "Measured on Cu2O (cuprite, Pn-3m): hole mass 0.66 m_e (cyclotron resonance).", "Measured on Cu2O (Pn-3m): hole mass 0.7 m_e.", "Measured on Cu2O (cuprite, Pn-3m): hole mass 0.7 m_e (single crystal, 1.2 K, magneto-absorption up to 32 T with exciton level fit).", "Measured on Cu2O (phase not stated): hole mass 0.7 m_e (yellow exciton series valence band).", "Measured on Cu2O (phase not stated): hole mass 0.69 m_e (Γ7+ valence band)."], "structure": {"origin_choice": 2, "cell": {"a": 3.702, "c": 10.151}, "sites": [["Cu", "8e", 0, 0.25, 0.1538], ["O", "4a", 0, 0.75, 0.125]], "relaxed_in": "r²SCAN", "starting_structure": "a calculated one from the Open Quantum Materials Database"}, "ground_state": {"method": "r²SCAN", "program": "dft", "energy_above_hull_meV_per_atom": 126, "magnetic_order": "none"}, "notes_on_the_results": {"notes": ["HSE06 puts the conduction bottom near k = (0.44, 0.44, 0.02), so the electrons' masses may differ from these.", "The gap of these bands, 0.36 eV, is well under HSE06's with spin–orbit coupling, 1.37, so their edges may be other states than the real ones, or have other shapes.", "The remaining notes are on the crystal's structure and ground state.", "The crystal's relaxation began in space group P4_32_12 with 12 atoms in the primitive cell, and ended within 0.03 Å of the higher symmetry of space group I4_1/amd.", "Another structure of this formula, a measured one (COD 9007497) in space group Pn-3m, lies 100 meV per atom below the crystal."], "on_the_method": {"known_error": "These bands' gap is far from HSE06's, which our tests don't cover, and a light band's mass can then be off by a factor of two or more."}}, "run_times": {"this_property": ["r²SCAN single point with band energies, 7 runs (6 atoms, 288 k-points): from 4 s (bands at 1 k-point) to 17 s (bands at 320 k-points) on 4 vCPUs, summing to 73 s.", "BoltzTraP2, band interpolation and Boltzmann transport (6 atoms, 4 bands, 624 irreducible k-points): 69 s on 4 vCPUs (AMD EPYC).", "Together these used 9.5 vCPU-minutes."]}}